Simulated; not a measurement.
{"series": "Guests in place of Ni at the Σ5 (210)[001] symmetric tilt boundary of NiAl (CsCl type)", "what_changes": "the guest", "about": "These values are gathered from the members' own records, and the series may have further members that aren't given here. A pair of members is compared in the methods that have both. The methods disagree on it if two put it in opposite orders, each by more than any stated margin, and it's otherwise too close to tell if one is within that margin. Signs are counted likewise. A percentage is null where the mean size is within the margin. Agreement between methods doesn't show that they're right.", "quantities": [{"quantity": "segregation energy, in eV: the guest's lowest form at the boundary less its lowest in the bulk, so negative where it's bound", "methods_and_checks": [{"for": ["Al in place of Ni", "Si in place of Ni", "P in place of Ni", "S in place of Ni", "Cl in place of Ni", "Ti in place of Ni", "Cu in place of Ni", "Zr in place of Ni"], "about": "r²SCAN relaxations, from a learned potential's search, with the other methods as single points on those structures, scaled to their own lattices. They're at 0 K, with one guest in a small periodic cell. A guest is kept to its named sort of site, in the bulk too, though it may prefer another. In our tests on 6 cases in conducting compounds, twice the area moved the lowest segregation energy by 0.03 eV on average (3% of the mean size, and at most 0.05 eV), and the change in the work of separation by 0.02 eV on average (2% of the mean size, and at most 0.03 eV). Harder searches on other potentials found a form over 0.05 eV lower, in the bulk or at the boundary, in 1 of 20 random cases, and on the faces in 1 of 20. The wider cells were of NiAl, RuAl and TiN, the searches were in those, ZrN and TaN, and neither had a silicide or an antisite. Too few measurements could be compared to pass or fail our segregation energies in conducting compounds. Against the only one, a loosely measured free energy in NiAl, r²SCAN bound the guest too strongly, by 438% of the measured size."}, {"for": ["Mn in place of Ni", "Co in place of Ni"], "about": "r²SCAN relaxations, from a learned potential's search, with the other methods as single points on those structures, scaled to their own lattices. They're at 0 K, with one guest in a small periodic cell. A guest is kept to its named sort of site, in the bulk too, though it may prefer another. In our tests on 6 cases in conducting compounds, twice the area moved the lowest segregation energy by 0.03 eV on average (3% of the mean size, and at most 0.05 eV), and the change in the work of separation by 0.02 eV on average (2% of the mean size, and at most 0.03 eV). Harder searches on other potentials found a form over 0.05 eV lower, in the bulk or at the boundary, in 1 of 20 random cases, and on the faces in 1 of 20. The wider cells were of NiAl, RuAl and TiN, the searches were in those, ZrN and TaN, and neither had a silicide or an antisite. Too few measurements could be compared to pass or fail our segregation energies in conducting compounds. Against the only one, a loosely measured free energy in NiAl, r²SCAN bound the guest too strongly, by 438% of the measured size."}, {"for": ["W in place of Ni"], "about": "r²SCAN relaxations, from a learned potential's search, with the other methods as single points on those structures, scaled to their own lattices. They're at 0 K, with one guest in a small periodic cell. A guest is kept to its named sort of site, in the bulk too, though it may prefer another. In our tests on 6 cases in conducting compounds, twice the area moved the lowest segregation energy by 0.03 eV on average (3% of the mean size, and at most 0.05 eV), and the change in the work of separation by 0.02 eV on average (2% of the mean size, and at most 0.03 eV). Harder searches on other potentials found a form over 0.05 eV lower, in the bulk or at the boundary, in 1 of 20 random cases, and on the faces in 1 of 20. The wider cells were of NiAl, RuAl and TiN, the searches were in those, ZrN and TaN, and neither had a silicide or an antisite. The perfect crystal's energy, from which a segregation energy counts, is corrected to a cell of 432 sites, by r²SCAN's change there, in every method. Too few measurements could be compared to pass or fail our segregation energies in conducting compounds. Against the only one, a loosely measured free energy in NiAl, r²SCAN bound the guest too strongly, by 438% of the measured size."}], "members": [{"member": "Al in place of Ni", "r²SCAN": -1.1, "PBEsol": -1.07, "RPBE": -1.0}, {"member": "Si in place of Ni", "r²SCAN": -1.37, "PBEsol": -1.29, "RPBE": -1.18}, {"member": "P in place of Ni", "r²SCAN": -1.49, "PBEsol": -1.38, "RPBE": -1.26}, {"member": "S in place of Ni", "r²SCAN": -1.49, "PBEsol": -1.33, "RPBE": -1.23}, {"member": "Cl in place of Ni", "r²SCAN": -1.43, "PBEsol": -1.09, "RPBE": -1.19}, {"member": "Ti in place of Ni", "r²SCAN": -1.09, "PBEsol": -1.01, "RPBE": -0.92}, {"member": "Mn in place of Ni", "r²SCAN": -0.54, "PBEsol": -0.2, "RPBE": -0.32}, {"member": "Co in place of Ni", "r²SCAN": 0.02, "PBEsol": 0.03, "RPBE": 0.02}, {"member": "Cu in place of Ni", "r²SCAN": -0.31, "PBEsol": -0.29, "RPBE": -0.27}, {"member": "Zr in place of Ni", "note": "A form at the boundary that relaxed about 1.3 eV lower isn't counted, since in it the guest or a host's atom moved to the other element's site.", "r²SCAN": -1.64, "PBEsol": -1.49, "RPBE": -1.35}, {"member": "W in place of Ni", "r²SCAN": -0.36, "PBEsol": -0.29, "RPBE": -0.21}], "agreement": {"margin": 0.05, "PBEsol against r²SCAN": {"on_each_member's_sign": {"agree": 10, "disagree": 0, "too_close_to_tell": 1}, "on_each_pair's_order": {"agree": 47, "disagree": 3, "too_close_to_tell": 5}, "mean_difference": 0.126, "mean_absolute_difference_as_percent_of_the_mean_size": 12.8, "mean_absolute_difference_in_changes_between_members_as_percent_of_their_mean_size": 19.0}, "RPBE against r²SCAN": {"on_each_member's_sign": {"agree": 10, "disagree": 0, "too_close_to_tell": 1}, "on_each_pair's_order": {"agree": 48, "disagree": 0, "too_close_to_tell": 7}, "mean_difference": 0.172, "mean_absolute_difference_as_percent_of_the_mean_size": 17.4, "mean_absolute_difference_in_changes_between_members_as_percent_of_their_mean_size": 16.0}}}, {"quantity": "change in the ideal work of separation, in eV for each guest, when the boundary is parted into two free faces, with the guest in its lowest form on or just under either face", "methods_and_checks": [{"for": ["Al in place of Ni", "Si in place of Ni", "P in place of Ni", "S in place of Ni", "Cl in place of Ni", "Ti in place of Ni", "Cu in place of Ni", "Zr in place of Ni", "W in place of Ni"], "about": "r²SCAN relaxations, from a learned potential's search, with the other methods as single points on those structures, scaled to their own lattices. They're at 0 K, with one guest in a small periodic cell. A guest is kept to its named sort of site, in the bulk too, though it may prefer another. In our tests on 6 cases in conducting compounds, twice the area moved the lowest segregation energy by 0.03 eV on average (3% of the mean size, and at most 0.05 eV), and the change in the work of separation by 0.02 eV on average (2% of the mean size, and at most 0.03 eV). Harder searches on other potentials found a form over 0.05 eV lower, in the bulk or at the boundary, in 1 of 20 random cases, and on the faces in 1 of 20. The wider cells were of NiAl, RuAl and TiN, the searches were in those, ZrN and TaN, and neither had a silicide or an antisite. Too few measurements could be compared to pass or fail our changes to cohesion in conducting compounds. r²SCAN had the right sign for 0 of 2 guests that mechanical tests find to strengthen NiAl's boundaries, or for 2 of 2 with the guest left where the cut finds it. No other compound was checked."}, {"for": ["Mn in place of Ni", "Co in place of Ni"], "about": "r²SCAN relaxations, from a learned potential's search, with the other methods as single points on those structures, scaled to their own lattices. They're at 0 K, with one guest in a small periodic cell. A guest is kept to its named sort of site, in the bulk too, though it may prefer another. In our tests on 6 cases in conducting compounds, twice the area moved the lowest segregation energy by 0.03 eV on average (3% of the mean size, and at most 0.05 eV), and the change in the work of separation by 0.02 eV on average (2% of the mean size, and at most 0.03 eV). Harder searches on other potentials found a form over 0.05 eV lower, in the bulk or at the boundary, in 1 of 20 random cases, and on the faces in 1 of 20. The wider cells were of NiAl, RuAl and TiN, the searches were in those, ZrN and TaN, and neither had a silicide or an antisite. Too few measurements could be compared to pass or fail our changes to cohesion in conducting compounds. r²SCAN had the right sign for 0 of 2 guests that mechanical tests find to strengthen NiAl's boundaries, or for 2 of 2 with the guest left where the cut finds it. No other compound was checked."}], "members": [{"member": "Al in place of Ni", "note": "In r²SCAN, on the faces, the cell without the guest is magnetic, which may be an artefact.", "r²SCAN": -1.06, "PBEsol": -1.12, "RPBE": -0.84}, {"member": "Si in place of Ni", "note": "In r²SCAN, on the faces, the cell without the guest is magnetic, which may be an artefact.", "r²SCAN": -1.29, "PBEsol": -1.24, "RPBE": -1.03}, {"member": "P in place of Ni", "note": "In r²SCAN, on the faces, the cell without the guest is magnetic, which may be an artefact.", "r²SCAN": -2.24, "PBEsol": -2.03, "RPBE": -1.86}, {"member": "S in place of Ni", "note": "In r²SCAN, on the faces, the cell without the guest is magnetic, which may be an artefact.", "r²SCAN": -3.17, "PBEsol": -2.9, "RPBE": -2.72}, {"member": "Cl in place of Ni", "note": "A form on the faces that relaxed about 0.1 eV lower isn't counted, since in it the guest and another defect lie apart. In r²SCAN, on the faces, the cell without the guest is magnetic, which may be an artefact.", "r²SCAN": -4.82, "PBEsol": -4.47, "RPBE": -4.36}, {"member": "Ti in place of Ni", "note": "In r²SCAN, on the faces, the cell without the guest is magnetic, which may be an artefact.", "r²SCAN": -0.79, "PBEsol": -0.63, "RPBE": -0.44}, {"member": "Mn in place of Ni", "note": "In r²SCAN, on the faces, the cell without the guest is magnetic, which may be an artefact.", "r²SCAN": -0.9, "PBEsol": -0.49, "RPBE": -0.52}, {"member": "Co in place of Ni", "note": "In r²SCAN, on the faces, the cell without the guest is magnetic, which may be an artefact.", "r²SCAN": -0.06, "PBEsol": 0.05, "RPBE": 0.05}, {"member": "Cu in place of Ni", "note": "In r²SCAN, on the faces, the cell without the guest is magnetic, which may be an artefact.", "r²SCAN": -0.46, "PBEsol": -0.48, "RPBE": -0.46}, {"member": "Zr in place of Ni", "note": "A form at the boundary that relaxed about 1.3 eV lower isn't counted, since in it the guest or a host's atom moved to the other element's site. In r²SCAN, on the faces, the cell without the guest is magnetic, which may be an artefact.", "r²SCAN": -1.77, "PBEsol": -1.62, "RPBE": -1.27}, {"member": "W in place of Ni", "note": "In r²SCAN, on the faces, the cell without the guest is magnetic, which may be an artefact.", "r²SCAN": -0.21, "PBEsol": -0.23, "RPBE": -0.1}], "agreement": {"margin": 0.05, "PBEsol against r²SCAN": {"on_each_member's_sign": {"agree": 10, "disagree": 0, "too_close_to_tell": 1}, "on_each_pair's_order": {"agree": 53, "disagree": 1, "too_close_to_tell": 1}, "mean_difference": 0.146, "mean_absolute_difference_as_percent_of_the_mean_size": 10.8, "mean_absolute_difference_in_changes_between_members_as_percent_of_their_mean_size": 11.7}, "RPBE against r²SCAN": {"on_each_member's_sign": {"agree": 10, "disagree": 0, "too_close_to_tell": 1}, "on_each_pair's_order": {"agree": 54, "disagree": 0, "too_close_to_tell": 1}, "mean_difference": 0.293, "mean_absolute_difference_as_percent_of_the_mean_size": 19.2, "mean_absolute_difference_in_changes_between_members_as_percent_of_their_mean_size": 12.4}}}]}